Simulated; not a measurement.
{"material": "amorphous SiO₂/largely crystalline HfO₂ with an oxide layer of 50% Al and 50% P", "family": "dipole layers between amorphous silica and largely crystalline hafnia", "design": {"dopant": "P", "codopant": "Al", "share": 50}, "added_cations_1e14_per_cm2": {"Al": 3.63, "P": 3.63}, "method": "Learned potentials made this structure. NEP89 quenched the two films, and PET-MAD relaxed them, and then, with every mass set to 25 u, melted the middle of the stack at 5000 K, held it at 3200 K for 4.5 ps, cooled it to 1400 K in 9 ps and then to 100 K, and relaxed it. r²SCAN at 500 eV (PAW, Γ point, dipole correction) then relaxed it for up to 12 steps, towards 0.12 eV/Å. Atoms tagged 0 stayed where the potentials put them, and those tagged 2 moved as one body. The undoped stacks' and crystalline oxides' values were calculated beforehand in the DFT code, with the same PAW files. A threshold shift is the vacuum step of a blank, which is the same stack with a layer of HfO₂, less this stack's. In trials with P alone, no chain of bonds joined the silica to the hafnia in 3 of 16 cells. The shift of such a cell is that of two separate faces with the oxide between them, and not of a bonded gate stack.", "check_against_measurements": "This method missed its check: for six elements, differences between mean shifts were 0.32 V off, where 0.25 was allowed and predicting no change gives 0.44. That supports a large change's direction, and not its size. The other quantities are unchecked. Measured with Al alone, in other stacks: +40 mV for each 10¹⁴/cm² (Suarez-Segovia et al., IEEE Electron Device Letters), and +0.12 V for 0.56 nm of its oxide (Zheng et al., IEEE Transactions on Electron Devices, 2022). No measured shift was compared for P.", "limits": "There is no silicon channel, gate metal or fixed charge, and the layer was put at the interface by hand. The potentials have no explicit long-range electrostatics. PET-MAD's energies favour large dipoles more than r²SCAN's do, so it probably exaggerates differences between layers. The slab's free faces can set its gap. The melt's height is fixed by an assumed volume for each oxide, which the added thickness mostly repeats.", "note": "This is one small glass. Its step scatters from glass to glass by 0.6 to 1.2 V, depending on the layer, so only the mean of many is a prediction. A state's shares are as the DFT code divides it among the atoms, and another division would give other shares.", "zero_of_the_shifts": "The blank only adds HfO₂ to HfO₂, which should shift nothing, yet its vacuum step lies 0.26 ± 0.05 V from that of the stack with no layer, for an unknown cause. So the zero of these shifts is unsure by about that much, and those from the blank were mostly more negative than the measured ones. This layer's mean shift is negative from the blank and positive from the stack with no layer, so the calculation doesn't show which way it moves a threshold.", "threshold_shift_of_all_cells_V": {"mean": -0.025, "standard_error": 0.11, "cells": 124, "mean_from_the_stack_with_no_layer": 0.246}, "r2SCAN": {"vacuum_step_hafnia_less_silica_eV": -1.933, "slab_gap_eV": 3.685, "highest_filled_state_shares": {"Si": 0.0, "O": 0.94, "Hf": 0.0, "Al": 0.05, "P": 0.0}, "lowest_empty_state_shares": {"Si": 0.0, "O": 0.39, "Hf": 0.61, "Al": 0.0, "P": 0.0}, "threshold_shift_V": 0.239, "largest_force_left_eV_per_angstrom": 0.117, "dopants": {"Al": {"effective_coordination_number": 3.7, "oxygen_bond_angstrom": 1.755, "share_of_its_oxygens_on_Si": 0.46, "share_of_its_oxygens_on_Hf": 0.15}, "P": {"effective_coordination_number": 3.91, "oxygen_bond_angstrom": 1.532, "share_of_its_oxygens_on_Si": 0.13, "share_of_its_oxygens_on_Hf": 0.53}}, "Si_O_Si_bridges": 44, "oxygens_on_one_Si": 8, "O_O_bonds": 0}, "structure_from_the_learned_potentials": {"cell_angstrom": [10.5, 10.5, 29.0], "elements": "Si O O O O O Si O O O O O Si Si O Si O O O Si O O O Si O Si Si Si O O Si Si O Si Si Si O O O Si Si O Si O O Si O O O O O Si O Si O O O O Si O Si O Si O O O O O O O O O O O O O O O Hf Hf O O O O O Hf Hf Hf Hf O O O O O O O Hf O Hf Hf O Hf O Hf Hf O O O O O Hf O O O O O O Hf O O O Hf O O Hf Hf O Hf O O Hf O Hf Hf O Hf O O O O O O Hf Hf O Al Al O O O O O O P O Al O O O P O P O Al O O O P", "tags": "110111110011111110000100100001110110001000001000001010101010001011100111111222121221212111212211212222212221112112122112121111122212212211122211111111111111111111111111", "positions_angstrom": [[10.146, 2.063, 11.675], [1.202, 5.927, 12.681], [5.498, 1.942, 7.596], [6.098, 6.473, 13.987], [8.627, 1.865, 12.264], [3.727, 7.98, 9.615], [2.598, 6.91, 9.178], [2.141, 2.516, 14.199], [8.62, 5.064, 6.496], [3.021, 6.167, 7.802], [3.433, 1.351, 12.253], [7.704, 3.705, 10.815], [5.002, 8.662, 10.356], [7.266, 2.807, 12.119], [2.384, 7.906, 11.911], [10.279, 5.042, 12.578], [5.326, 7.998, 11.796], [2.45, 4.68, 5.593], [6.457, 4.384, 7.825], [3.416, 8.642, 6.057], [3.221, 0.674, 7.236], [8.138, 5.783, 9.134], [1.993, 8.897, 6.853], [6.089, 3.212, 6.774], [9.699, 5.058, 14.073], [8.752, 9.887, 7.118], [2.376, 6.126, 6.288], [6.188, 8.374, 7.608], [5.011, 3.895, 5.77], [3.934, 1.827, 9.738], [2.63, 6.322, 11.838], [4.586, 1.233, 11.12], [9.232, 0.253, 5.819], [7.93, 5.302, 10.672], [9.45, 5.798, 15.539], [0.744, 7.982, 7.38], [3.233, 3.182, 7.589], [9.786, 8.64, 7.291], [1.144, 7.602, 8.912], [7.53, 5.58, 7.612], [8.826, 3.444, 6.398], [0.48, 1.343, 7.436], [0.002, 1.269, 5.877], [3.533, 9.895, 5.027], [2.482, 5.767, 10.33], [3.462, 3.5, 5.99], [7.404, 2.807, 5.926], [4.726, 8.61, 6.99], [8.807, 0.345, 8.438], [3.287, 2.171, 5.083], [6.595, 5.889, 11.386], [3.953, 1.818, 8.138], [0.764, 1.126, 12.442], [2.821, 0.724, 5.63], [4.048, 5.81, 12.448], [9.991, 2.781, 5.47], [5.934, 1.959, 11.664], [9.069, 2.975, 7.94], [5.536, 6.525, 12.414], [6.768, 6.92, 7.19], [9.789, 1.638, 8.497], [0.836, 6.633, 6.45], [2.178, 1.158, 13.232], [7.237, 9.408, 6.944], [4.848, 10.207, 10.723], [10.237, 1.821, 10.056], [0.144, 3.578, 12.026], [3.229, 7.18, 5.376], [1.272, 0.677, 5.116], [9.253, 5.736, 11.531], [4.354, 3.273, 17.884], [6.172, 8.522, 9.226], [0.714, 5.517, 19.654], [8.786, 5.321, 20.314], [9.116, 3.632, 18.336], [10.05, 5.313, 23.924], [1.993, 5.319, 23.963], [7.562, 3.571, 22.155], [2.393, 1.686, 18.631], [0.845, 0.063, 23.544], [1.209, 0.093, 18.389], [10.088, 3.562, 21.966], [1.995, 8.812, 23.963], [5.955, 8.5, 19.521], [4.795, 5.325, 23.905], [10.297, 0.0, 19.876], [3.426, 8.818, 22.429], [10.475, 3.576, 19.835], [1.638, 5.544, 17.763], [3.564, 8.779, 20.265], [4.797, 1.824, 23.907], [1.001, 1.787, 20.161], [10.087, 7.065, 21.967], [4.836, 7.07, 21.946], [6.966, 3.716, 13.441], [6.785, 3.298, 19.319], [8.678, 5.32, 22.451], [2.685, 9.261, 16.47], [8.678, 1.821, 22.451], [0.846, 7.065, 23.546], [7.564, 7.072, 22.156], [6.086, 0.073, 23.538], [4.795, 8.822, 23.903], [2.251, 8.838, 18.468], [0.847, 3.564, 23.546], [2.307, 0.065, 22.145], [4.835, 3.568, 21.95], [3.745, 0.075, 18.41], [3.278, 6.919, 18.244], [3.679, 5.229, 20.357], [6.088, 3.572, 23.538], [8.47, 7.069, 18.4], [8.94, 1.673, 20.126], [7.235, 5.322, 23.968], [3.932, 1.91, 20.21], [2.31, 3.568, 22.148], [10.051, 8.821, 23.923], [7.388, 8.827, 18.127], [6.73, 0.35, 19.051], [1.997, 1.814, 23.963], [7.982, 5.173, 16.022], [6.088, 7.072, 23.535], [5.915, 5.596, 19.117], [0.928, 8.797, 20.141], [4.593, 6.977, 19.746], [7.818, 5.17, 18.556], [2.051, 1.857, 16.59], [3.427, 1.817, 22.431], [7.238, 1.824, 23.973], [7.56, 0.074, 22.157], [4.939, 3.726, 19.847], [7.235, 8.824, 23.969], [3.426, 5.32, 22.431], [5.002, 10.349, 19.858], [2.307, 7.068, 22.144], [8.678, 8.823, 22.449], [8.851, 8.915, 20.332], [9.314, 7.358, 15.345], [1.648, 3.614, 18.564], [4.834, 0.071, 21.95], [10.055, 1.814, 23.919], [10.086, 0.061, 21.964], [10.1, 7.265, 19.748], [7.843, 1.881, 18.317], [4.389, 8.796, 14.666], [9.018, 8.755, 14.326], [1.075, 7.912, 13.061], [9.81, 10.041, 15.41], [6.453, 2.404, 16.777], [7.659, 0.014, 16.731], [9.428, 9.652, 17.989], [4.207, 2.453, 15.556], [6.343, 8.052, 16.7], [9.209, 0.05, 16.688], [7.332, 8.996, 14.146], [6.746, 4.891, 14.745], [0.078, 5.356, 16.588], [5.461, 4.534, 15.94], [9.567, 1.471, 17.119], [5.181, 3.18, 16.569], [2.004, 7.926, 14.549], [2.92, 9.062, 15.005], [0.809, 7.451, 18.039], [6.072, 8.231, 14.981], [2.499, 4.311, 16.0], [10.062, 8.593, 12.968], [2.44, 10.344, 14.175], [2.622, 2.864, 15.634]]}, "structure_after_r2SCAN": {"cell_angstrom": [10.5, 10.5, 29.0], "elements": "Si O O O O O Si O O O O O Si Si O Si O O O Si O O O Si O Si Si Si O O Si Si O Si Si Si O O O Si Si O Si O O Si O O O O O Si O Si O O O O Si O Si O Si O O O O O O O O O O O O O O O Hf Hf O O O O O Hf Hf Hf Hf O O O O O O O Hf O Hf Hf O Hf O Hf Hf O O O O O Hf O O O O O O Hf O O O Hf O O Hf Hf O Hf O O Hf O Hf Hf O Hf O O O O O O Hf Hf O Al Al O O O O O O P O Al O O O P O P O Al O O O P", "tags": "110111110011111110000100100001110110001000001000001010101010001011100111111222121221212111212211212222212221112112122112121111122212212211122211111111111111111111111111", "positions_angstrom": [[10.091, 1.931, 11.626], [1.107, 5.784, 12.594], [5.498, 1.942, 7.596], [5.984, 6.32, 13.856], [8.574, 1.74, 12.206], [3.696, 7.914, 9.586], [2.552, 6.866, 9.17], [1.922, 2.384, 13.985], [8.62, 5.064, 6.496], [3.021, 6.167, 7.802], [3.364, 1.25, 12.186], [7.666, 3.566, 10.721], [4.966, 8.582, 10.318], [7.219, 2.678, 12.029], [2.281, 7.758, 11.79], [10.212, 4.869, 12.508], [5.267, 7.862, 11.732], [2.45, 4.68, 5.593], [6.457, 4.384, 7.825], [3.416, 8.642, 6.057], [3.221, 0.674, 7.236], [8.144, 5.743, 9.123], [1.993, 8.897, 6.853], [6.089, 3.212, 6.774], [9.611, 4.807, 13.985], [8.752, 9.887, 7.118], [2.376, 6.126, 6.288], [6.188, 8.374, 7.608], [5.011, 3.895, 5.77], [3.918, 1.788, 9.728], [2.535, 6.174, 11.758], [4.536, 1.136, 11.081], [9.232, 0.253, 5.819], [7.867, 5.172, 10.61], [9.295, 5.619, 15.379], [0.744, 7.982, 7.38], [3.233, 3.182, 7.589], [9.786, 8.64, 7.291], [1.114, 7.583, 8.913], [7.53, 5.58, 7.612], [8.826, 3.444, 6.398], [0.48, 1.343, 7.436], [0.002, 1.269, 5.877], [3.533, 9.895, 5.027], [2.411, 5.653, 10.244], [3.462, 3.5, 5.99], [7.404, 2.807, 5.926], [4.726, 8.61, 6.99], [8.807, 0.345, 8.438], [3.287, 2.171, 5.083], [6.48, 5.712, 11.263], [3.953, 1.818, 8.138], [0.667, 0.901, 12.304], [2.821, 0.724, 5.63], [3.954, 5.663, 12.357], [9.991, 2.781, 5.47], [5.896, 1.823, 11.611], [9.069, 2.975, 7.94], [5.441, 6.37, 12.287], [6.768, 6.92, 7.19], [9.789, 1.638, 8.497], [0.836, 6.633, 6.45], [2.071, 0.996, 13.084], [7.237, 9.408, 6.944], [4.769, 10.11, 10.702], [10.243, 1.788, 10.026], [0.128, 3.422, 11.98], [3.229, 7.18, 5.376], [1.272, 0.677, 5.116], [9.166, 5.579, 11.504], [4.132, 3.063, 17.612], [6.162, 8.486, 9.224], [0.486, 5.313, 19.427], [8.526, 5.114, 20.019], [8.865, 3.43, 18.053], [9.76, 5.107, 23.62], [1.703, 5.113, 23.659], [7.271, 3.365, 21.851], [2.161, 1.49, 18.377], [0.555, -0.142, 23.24], [0.997, -0.11, 18.112], [9.797, 3.357, 21.662], [1.704, 8.606, 23.659], [5.719, 8.303, 19.261], [4.504, 5.119, 23.601], [10.056, -0.193, 19.581], [3.135, 8.612, 22.124], [10.214, 3.372, 19.548], [1.459, 5.347, 17.564], [3.311, 8.575, 19.965], [4.506, 1.618, 23.602], [0.74, 1.577, 19.889], [9.797, 6.859, 21.663], [4.546, 6.864, 21.642], [6.881, 3.595, 13.328], [6.534, 3.085, 19.01], [8.388, 5.115, 22.147], [2.563, 9.089, 16.269], [8.387, 1.615, 22.146], [0.555, 6.86, 23.241], [7.273, 6.867, 21.851], [5.796, -0.133, 23.234], [4.504, 8.616, 23.598], [2.019, 8.638, 18.218], [0.556, 3.358, 23.241], [2.017, -0.141, 21.841], [4.545, 3.362, 21.646], [3.539, -0.089, 18.138], [3.078, 6.729, 17.95], [3.417, 5.03, 20.047], [5.797, 3.366, 23.234], [8.257, 6.867, 18.132], [8.68, 1.474, 19.837], [6.944, 5.117, 23.664], [3.67, 1.72, 19.934], [2.019, 3.362, 21.844], [9.76, 8.615, 23.618], [7.196, 8.645, 17.913], [6.505, 0.153, 18.79], [1.706, 1.608, 23.659], [7.807, 5.036, 15.864], [5.797, 6.866, 23.231], [5.683, 5.38, 18.863], [0.664, 8.612, 19.883], [4.371, 6.773, 19.457], [7.576, 4.975, 18.253], [1.886, 1.693, 16.342], [3.136, 1.611, 22.127], [6.947, 1.618, 23.669], [7.269, -0.132, 21.852], [4.707, 3.532, 19.572], [6.944, 8.618, 23.665], [3.135, 5.114, 22.126], [4.77, 10.147, 19.574], [2.016, 6.862, 21.84], [8.387, 8.617, 22.145], [8.571, 8.71, 20.02], [9.19, 7.166, 15.099], [1.414, 3.41, 18.325], [4.544, -0.135, 21.646], [9.764, 1.609, 23.615], [9.795, -0.145, 21.66], [9.862, 7.051, 19.472], [7.601, 1.68, 18.022], [4.244, 8.598, 14.461], [8.863, 8.561, 14.078], [0.932, 7.768, 12.883], [9.606, 9.872, 15.144], [6.235, 2.212, 16.467], [7.452, -0.175, 16.469], [9.229, 9.447, 17.704], [4.008, 2.353, 15.257], [6.165, 7.854, 16.487], [9.001, -0.138, 16.42], [7.185, 8.812, 13.928], [6.582, 4.757, 14.597], [-0.14, 5.152, 16.469], [5.28, 4.402, 15.768], [9.361, 1.275, 16.864], [4.976, 3.017, 16.311], [1.839, 7.769, 14.379], [2.79, 8.883, 14.809], [0.604, 7.252, 17.799], [5.932, 8.058, 14.774], [2.29, 4.173, 15.773], [9.92, 8.428, 12.732], [2.331, 10.181, 14.008], [2.423, 2.729, 15.402]]}, "run_times": ["melt and quench of 2 cells with the learned potential PET-MAD, 64 runs (168 atoms): 2,604 to 7,128 s each on 4 vCPUs (AMD EPYC, Intel Xeon).", "r²SCAN relaxation, 127 runs (168 atoms): 114 to 1,436 s each on 16 vCPUs (AMD EPYC, Intel Xeon).", "HSE06 single point, 4 runs (168 atoms): 409 to 771 s each on 16 vCPUs (AMD EPYC, Intel Xeon)."]}